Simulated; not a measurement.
{"step": "CCHCH2CHCCCH2CO* → CH2CCCHCH2CHC* + CO*", "face": "Ir(111)", "about": "Part of a network of reactions for the thermal atomic layer deposition of Ir on itself. The slab was cut from the crystal at rev-vdW-DF2's lattice (a = 3.859 Å), and is 11.1 Å thick, with its lowest 67% of atoms held. In rev-vdW-DF2's tests of this slab with Cl, CO and an adatom, a finer k-mesh than the energies' moved an energy of adsorption by up to 0.02 eV (1.0%), a wider cell (where the site was the same) by 0.05 eV (2.3%), and more held layers by 0.06 eV (2.9%), where the percentages are of those energies' mean size.", "method": "Plane-wave PAW DFT in our DFT code. rev-vdW-DF2 made the structures and vibrations, from starts that learned potentials proposed, and r²SCAN+rVV10, optB88-vdW and RPBE are single points on those structures. optB88-vdW is close kin to rev-vdW-DF2, so their agreement shows little, and RPBE has no dispersion, so it binds large fragments too weakly. A star marks what is adsorbed. Each fragment is alone in its cell on a clean face, where a film that grows is crowded and rough. Energies are electronic, with no zero-point energy unless they say so. The slab is Ir96, with its lowest 64 atoms held, in a cell of 1.03 nm² by 27.5 Å, with a dipole correction. Its k-mesh is 2×2 shifted for structures and 3×3 shifted for energies, which are extrapolated from a Gaussian smearing of 0.2 eV. Each energy had a search for lower electronic states. rev-vdW-DF2's also tested for a magnet, and the other methods have spin only where it found one. Wavenumbers are with the slab held still, so by the reduced mass the stretch of a bond to one of its atoms is too low, by up to about half where that atom is much the lighter. Reactants and products are each at their lowest found, and apart, from runs that aren't among those timed here. Atoms count as bonded within 1.22 times the sum of their covalent radii plus 0.1 Å, and hollows of different stacking aren't told apart.", "search": "The learned potential PET-MAD began 18 scans and 40 guesses with the bonds half made, and refined the lowest, which it also tried at 24 other places. Another learned potential climbed from 32 copies of the lowest tops. DFT tried 1 of the lowest paths, and a lower one may exist. Moves between sites and conformers are taken to be faster than the step. One calculator jumped between all these structures, which is the likely cause of any warning on its trajectory's energy.", "known_errors": ["Against 15 barriers of small molecules on Ru, Rh, Ir and NiAl, derived from measurements (three are those of functionals that match molecular beams, one of them RPBE), the mean absolute error was 0.41 eV (46% of the mean size) in rev-vdW-DF2, 0.50 (55%) in r²SCAN+rVV10, 0.35 (39%) in optB88-vdW and 0.16 (18%) in RPBE. On average rev-vdW-DF2 put the 7 from the gas 0.56 eV (77%) too low, the 5 splittings on the surface 0.29 eV (31%) too low and the 3 recombinations 0.28 eV (22%) too high. In rev-vdW-DF2, 29 differences between them of over 0.2 eV (0.87 on average) were 58% off, and 86% had the right sign. So rev-vdW-DF2 missed our pass mark (0.2 eV and 25%, with differences under 50% off and 85% right in sign). RPBE met it. Trends between faces are barely tested. No measured case had a halogen, a precursor or a large ligand, or was on Mo or a silicide.", "A random 162 steps were searched again on PET-MAD alone, about three times as hard and from another seed. In rev-vdW-DF2 its top was over 0.1 eV lower (about 14% of a typical barrier) in 24, and that much higher in 11. Only 10 of the lower ones were converged saddles that lead to the products, and those were at most 0.5 eV lower.", "As a test of the program alone, VASP made r²SCAN+rVV10 single points on the same structures for 1099 steps of smaller fragments without spin. Its barriers differed from our DFT code's by a mean 0.004 eV (0.6% of their mean size), and by at most 0.03."], "outcome": "The top is a saddle that was converged on DFT's forces, with a negative curvature along its mode. DFT relaxations from its two sides gave the structures before and after it. Those could stop at 0.05 eV/Å, so either may be a shelf and no true minimum.", "top_above_the_reactants_eV": {"rev-vdW-DF2": 0.82, "r²SCAN+rVV10": 0.86, "optB88-vdW": 0.78, "RPBE": 0.78, "range": "0.08 eV, 10% of their mean size (0.08 eV without RPBE)"}, "reaction_energy_eV": {"rev-vdW-DF2": -0.54, "r²SCAN+rVV10": -0.64, "optB88-vdW": -0.52, "RPBE": -0.62, "range": "0.12 eV, 21% of their mean size (0.12 eV without RPBE)", "signs": "agree"}, "rates": {"about": "By transition-state theory, at kT/h over the highest in free energy of the top and the two sides, with no tunnelling, diffusion or count of equivalent paths. Where two fragments meet, a constant is per site, and is to be multiplied by both coverages. The adsorbate's atoms vibrate harmonically on a rigid slab, with imaginary modes and those under 50 cm⁻¹ raised to that, which understates the entropy of what is loosely bound.", "°C": [200, 300, 400], "forward": {"rev-vdW-DF2_zero_point_change_to_the_top_eV": -0.09, "rev-vdW-DF2_prefactor_over_the_top_at_300_°C_per_s": "2.8e+13", "log10_rate_constant_per_s": {"rev-vdW-DF2": [5.5, 7.0, 8.0], "r²SCAN+rVV10": [5.1, 6.6, 7.7], "optB88-vdW": [6.0, 7.4, 8.4], "RPBE": [6.0, 7.4, 8.3], "range": [0.9, 0.8, 0.7], "range_without_RPBE": [0.9, 0.8, 0.7]}}, "backward": {"rev-vdW-DF2_zero_point_change_to_the_top_eV": -0.04, "rev-vdW-DF2_prefactor_over_the_top_at_300_°C_per_s": "9.8e+12", "log10_rate_constant_per_s": {"rev-vdW-DF2": [-1.1, 1.4, 3.2], "r²SCAN+rVV10": [-2.6, 0.1, 2.1], "optB88-vdW": [-0.5, 1.9, 3.6], "RPBE": [-1.6, 1.0, 2.8], "range": [2.1, 1.8, 1.5], "range_without_RPBE": [2.1, 1.8, 1.5]}}}, "in_rev-vdW-DF2": {"apart": {"CCHCH2CHCCCH2CO*": "C to 3 Ir; C to 1 Ir (×3); C to 2 Ir (×2)", "CH2CCCHCH2CHC*": "C to 3 Ir; C to 1 Ir (×3); C to 2 Ir (×2)", "CO*": "C to 1 Ir"}, "along_the_path": {"before": {"eV_against_the_top_on_the_structures_mesh": -0.8, "parting_C11–C14_Å": 1.54, "bonded": "C to 3 Ir; C to 1 Ir (×3); C to 2 Ir (×2)"}, "top": {"eV_against_the_top_on_the_structures_mesh": 0.0, "parting_C11–C14_Å": 2.16, "bonded": "C to 3 Ir; C to 1 Ir (×3); C to 2 Ir (×2)"}, "after": {"eV_against_the_top_on_the_structures_mesh": -0.68, "parting_C11–C14_Å": 3.43, "bonded": "C to 3 Ir; C to 1 Ir (×4); C to 2 Ir"}}, "at_the_top": {"bonds_to_the_slab_Å": {"C1–Ir(s)": [1.98, 2.02, 2.09], "C2–Ir(s)": [2.26], "C7–Ir(s)": [2.18], "C9–Ir(s)": [2.04, 2.13], "C10–Ir(s)": [2.08, 2.34], "C14–Ir(s)": [1.92]}, "own_bonds_Å": {"C1–C2": 1.41, "C2–C4": 1.51, "C4–C7": 1.53, "C7–C9": 1.48, "C9–C10": 1.44, "C10–C11": 1.4, "C14–O15": 1.17}, "bader_charge_e": -0.77, "bader_charges_e": {"C1": -0.38, "C2": -0.05, "C4": 0.06, "C7": -0.05, "C9": -0.23, "C10": -0.14, "C11": -0.04, "C14": 0.93, "O15": -1.11}, "work_function_eV": {"clean": 5.75, "with_it": 4.85}, "d_band_centre_of_the_bonded_atoms_when_clean_eV": -2.13, "largest_move_of_a_slab_atom_Å": 0.24, "wavenumbers_cm-1": "480i 56 98 155 207 232 270 305 322 365 388 410 434 437 447 502 509 573 645 667 722 794 842 863 876 937 968 998 1036 1149 1168 1177 1235 1301 1340 1368 1406 1422 1844 2852 2965 2971 3006 3036 3112", "structure_Å": "C1 0.00 0.00 1.29; C2 -0.80 -0.68 2.23; H3 -1.54 -0.09 2.79; C4 -0.32 -1.94 2.91; H5 0.13 -1.64 3.88; H6 -1.19 -2.58 3.15; C7 0.70 -2.77 2.13; H8 0.94 -3.70 2.68; C9 1.88 -2.08 1.58; C10 3.27 -1.82 1.81; C11 4.07 -2.17 2.91; H12 3.63 -2.71 3.75; H13 4.93 -1.54 3.15; C14 5.55 -3.53 2.12; O15 5.99 -4.06 3.07; Ir(s) -1.45 -0.88 0.07; Ir(s) 1.37 -0.82 0.06; Ir(s) -0.03 1.57 0.08; Ir(s) -0.02 -3.29 0.14; Ir(s) 2.75 -3.26 0.04; Ir(s) 4.08 -0.87 0.15; Ir(s) 5.53 -3.28 0.21"}}, "run_times": ["a search for a fragment's poses with the learned potential PET-MAD (111 atoms): 1,090 s on 16 vCPUs (AMD EPYC).", "a search for a step's saddles with the learned potential PET-MAD (111 atoms): 1,327 s on 16 vCPUs (AMD EPYC).", "rev-vdW-DF2 search for a saddle and its ends in our DFT code, with the learned potential PET-MAD choosing the steps (111 atoms): 864 s on 16 vCPUs (AMD EPYC).", "rev-vdW-DF2 relaxation of a slab in our DFT code (96 atoms): 58 s on 16 vCPUs (AMD EPYC).", "rev-vdW-DF2 single point on a slab in our DFT code, with a search for lower electronic states, 3 runs (96 to 111 atoms): 30 to 670 s each on 16 vCPUs (AMD EPYC).", "r²SCAN+rVV10 single point on a slab in our DFT code, with a search for lower electronic states, 2 runs (96 to 111 atoms): 206 to 476 s each on 16 vCPUs (AMD EPYC).", "optB88-vdW single point on a slab in our DFT code, with a search for lower electronic states, 2 runs (96 to 111 atoms): 52 to 121 s each on 16 vCPUs (AMD EPYC).", "RPBE single point on a slab in our DFT code, with a search for lower electronic states, 2 runs (96 to 111 atoms): 39 to 89 s each on 16 vCPUs (AMD EPYC).", "searches for saddles and their ends with a learned potential, and not DFT (111 atoms): 19 s on one shared H100.", "rev-vdW-DF2 force constants of an adsorbate by finite differences in our DFT code, 3 runs (111 atoms): 757 to 1,448 s each on 16 vCPUs (AMD EPYC)."]}